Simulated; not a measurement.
{"step": "SiH2Cl2* → SiH2Cl* + Cl*", "face": "HfSi(210)", "about": "Part of a network of reactions for the thermal atomic layer deposition of HfSi on itself. The slab was cut from the crystal at rev-vdW-DF2's lattice (a = 6.878, b = 3.778, c = 5.234 Å), and is 6.0 Å thick, with its lowest 42% of atoms held and Si outermost. In rev-vdW-DF2 it had the lowest surface energy of 39 endings of 9 low-index faces that aren't polar, each in its smallest cell, at chemical potentials midway between those of the film's equilibria with its two neighbouring solids. In rev-vdW-DF2's tests of this slab with Cl, CO and an adatom, a finer k-mesh than the energies' moved an energy of adsorption by up to 0.004 eV (0.2%), a wider cell (where the site was the same) by 0.009 eV (0.5%), and more held layers by 0.07 eV (4.1%), where the percentages are of those energies' mean size.", "method": "Plane-wave PAW DFT in our DFT code. rev-vdW-DF2 made the structures and vibrations, from starts that learned potentials proposed, and r²SCAN+rVV10, optB88-vdW and RPBE are single points on those structures. optB88-vdW is close kin to rev-vdW-DF2, so their agreement shows little, and RPBE has no dispersion, so it binds large fragments too weakly. A star marks what is adsorbed. Each fragment is alone in its cell on a clean face, where a film that grows is crowded and rough. Energies are electronic, with no zero-point energy unless they say so. The slab is Hf24Si24, with its lowest 20 atoms held, in a cell of 1.07 nm² by 22.5 Å, with a dipole correction. Its k-mesh is 2×2 shifted for structures and 3×3 for energies, which are extrapolated from a Gaussian smearing of 0.2 eV. Each energy had a search for lower electronic states. rev-vdW-DF2's also tested for a magnet, and the other methods have spin only where it found one. Wavenumbers are with the slab held still, so by the reduced mass the stretch of a bond to one of its atoms is too low, by up to about half where that atom is much the lighter. Reactants and products are each at their lowest found, and apart, from runs that aren't among those timed here. For a metal complex that any cycle doses, a whole silane, H2, O2, O3 and N2O, that is only among the forms in which it lands from the gas. Free molecules and solids were relaxed in rev-vdW-DF2 too, in cells and meshes of their own, and each method has one cutoff for them and the slab. Atoms count as bonded within 1.22 times the sum of their covalent radii plus 0.1 Å, and hollows of different stacking aren't told apart.", "search": "The learned potential PET-MAD began 18 scans and 40 guesses with the bonds half made, and refined the lowest, which it also tried at 24 other places. Another learned potential climbed from 32 copies of the lowest tops. DFT tried 4 of the lowest paths, and a lower one may exist. Moves between sites and conformers are taken to be faster than the step. One calculator jumped between all these structures, which is the likely cause of any warning on its trajectory's energy.", "known_errors": ["Against 15 barriers of small molecules on Ru, Rh, Ir and NiAl, derived from measurements (three are those of functionals that match molecular beams, one of them RPBE), the mean absolute error was 0.41 eV (46% of the mean size) in rev-vdW-DF2, 0.50 (55%) in r²SCAN+rVV10, 0.35 (39%) in optB88-vdW and 0.16 (18%) in RPBE. On average rev-vdW-DF2 put the 7 from the gas 0.56 eV (77%) too low, the 5 splittings on the surface 0.29 eV (31%) too low and the 3 recombinations 0.28 eV (22%) too high. In rev-vdW-DF2, 29 differences between them of over 0.2 eV (0.87 on average) were 58% off, and 86% had the right sign. So rev-vdW-DF2 missed our pass mark (0.2 eV and 25%, with differences under 50% off and 85% right in sign). RPBE met it. Trends between faces are barely tested. No measured case had a halogen, a precursor or a large ligand, or was on Mo or a silicide.", "A random 162 steps were searched again on PET-MAD alone, about three times as hard and from another seed. In rev-vdW-DF2 its top was over 0.1 eV lower (about 14% of a typical barrier) in 24, and that much higher in 11. Only 10 of the lower ones were converged saddles that lead to the products, and those were at most 0.5 eV lower.", "As a test of the program alone, VASP made r²SCAN+rVV10 single points on the same structures for 1099 steps of smaller fragments without spin. Its barriers differed from our DFT code's by a mean 0.004 eV (0.6% of their mean size), and by at most 0.03."], "outcome": "The top is a saddle that was converged on DFT's forces, with a negative curvature along its mode. DFT relaxations from its two sides gave the structures before and after it. Those could stop at 0.05 eV/Å, so either may be a shelf and no true minimum.", "top_above_the_reactants_eV": {"rev-vdW-DF2": 0.19, "r²SCAN+rVV10": 0.16, "optB88-vdW": 0.23, "RPBE": 0.09, "range": "0.14 eV, 84% of their mean size (0.07 eV without RPBE)"}, "top_above_the_free_molecule_eV": {"rev-vdW-DF2": -1.55, "r²SCAN+rVV10": -1.6, "optB88-vdW": -1.47, "RPBE": -0.56, "range": "1.04 eV, 80% of their mean size (0.13 eV without RPBE)", "signs": "agree"}, "reaction_energy_eV": {"rev-vdW-DF2": -0.52, "r²SCAN+rVV10": -0.52, "optB88-vdW": -0.59, "RPBE": -0.63, "range": "0.11 eV, 19% of their mean size (0.07 eV without RPBE)", "signs": "agree"}, "rates": {"about": "By transition-state theory, at kT/h over the highest in free energy of the top and the two sides, with no tunnelling, diffusion or count of equivalent paths. Where two fragments meet, a constant is per site, and is to be multiplied by both coverages. The adsorbate's atoms vibrate harmonically on a rigid slab, with imaginary modes and those under 50 cm⁻¹ raised to that, which understates the entropy of what is loosely bound.", "°C": [200, 300, 400], "forward": {"rev-vdW-DF2_zero_point_change_to_the_top_eV": -0.02, "rev-vdW-DF2_prefactor_over_the_top_at_300_°C_per_s": "3.0e+12", "log10_rate_constant_per_s": {"rev-vdW-DF2": [10.7, 11.0, 11.2], "r²SCAN+rVV10": [11.0, 11.3, 11.5], "optB88-vdW": [10.3, 10.7, 10.9], "RPBE": [11.8, 11.9, 12.0], "range": [1.5, 1.2, 1.1], "range_without_RPBE": [0.7, 0.6, 0.6]}}, "backward": {"rev-vdW-DF2_zero_point_change_to_the_top_eV": 0.0, "rev-vdW-DF2_prefactor_over_the_top_at_300_°C_per_s": "1.4e+12", "log10_rate_constant_per_s": {"rev-vdW-DF2": [4.6, 5.9, 6.8], "r²SCAN+rVV10": [5.0, 6.2, 7.1], "optB88-vdW": [3.5, 5.0, 6.0], "RPBE": [4.5, 5.8, 6.7], "range": [1.5, 1.2, 1.1], "range_without_RPBE": [1.5, 1.2, 1.1]}}, "from_the_gas": {"about": "Of an ideal gas that is trapped at every collision, and then either leaves or takes this step, on 15 sites a nm².", "collisions_per_site_and_s_at_10_Pa": [8000.0, 7300.0, 6700.0], "log10_chance_per_collision": {"rev-vdW-DF2": [0.0, 0.0, 0.0], "r²SCAN+rVV10": [0.0, 0.0, 0.0], "optB88-vdW": [0.0, 0.0, 0.0], "RPBE": [0.0, -0.2, -0.5], "range": [0.0, 0.2, 0.5], "range_without_RPBE": [0.0, 0.0, 0.0]}}}, "in_rev-vdW-DF2": {"apart": {"SiH2Cl2*": "Cl to 1 Hf (×2); Si to 2 Hf; H to 1 Hf", "Cl*": "Cl to 1 Hf", "SiH2Cl*": "Si to 2 Hf; H to 1 Hf; Cl to 1 Hf"}, "along_the_path": {"before": {"eV_against_the_top_on_the_structures_mesh": -0.06, "parting_Cl1–Si2_Å": 2.27, "bonded": "Cl to 1 Hf; Si to 2 Hf; H to 1 Hf (×2)"}, "top": {"eV_against_the_top_on_the_structures_mesh": 0.0, "parting_Cl1–Si2_Å": 2.64, "bonded": "Cl to 1 Hf; Si to 2 Hf and 1 Si; H to 1 Hf (×2)"}, "after": {"eV_against_the_top_on_the_structures_mesh": -0.42, "parting_Cl1–Si2_Å": 4.14, "bonded": "Cl to 1 Hf; Si to 2 Hf and 1 Si; H to 1 Hf (×2)"}}, "at_the_top": {"bonds_to_the_slab_Å": {"Cl1–Hf(s)": [2.56], "Si2–Hf(s)": [2.62, 2.75], "Si2–Si(s)": [2.69], "H3–Hf(s)": [1.98], "H4–Hf(s)": [2.08]}, "own_bonds_Å": {"Cl1–Si2": 2.64, "Si2–H3": 1.62, "Si2–H4": 1.62, "Si2–Cl5": 2.07}, "bader_charge_e": -0.96, "bader_charges_e": {"Cl1": -0.65, "Si2": 1.62, "H3": -0.59, "H4": -0.61, "Cl5": -0.73}, "work_function_eV": {"clean": 4.4, "with_it": 4.87}, "d_band_centre_of_the_bonded_atoms_when_clean_eV": 1.4, "largest_move_of_a_slab_atom_Å": 0.25, "wavenumbers_cm-1": "139i 65 76 98 126 186 237 267 529 538 546 1130 1365 1401 1435", "structure_Å": "Cl1 0.00 0.00 2.06; Si2 2.17 -1.37 1.45; H3 2.57 0.16 1.09; H4 1.37 -2.78 1.54; Cl5 2.92 -1.36 3.37; Hf(s) -0.44 1.13 -0.20; Hf(s) 2.59 -0.18 -0.85; Hf(s) 1.93 -3.43 -0.36; Si(s) 4.29 -2.21 0.01"}}, "doubts": ["Some of these results are doubtful; see the notes after them."], "notes_on_the_results": {"doubts": ["On PET-MAD the molecule broke as it landed in 44 of 112 tries, so it probably also has a faster way to split than this one."]}, "run_times": ["a search for a fragment's poses with the learned potential PET-MAD (53 atoms): 440 s on 16 vCPUs (AMD EPYC).", "a search for a step's saddles with the learned potential PET-MAD (53 atoms): 424 s on 16 vCPUs (Intel Xeon).", "rev-vdW-DF2 search for a saddle and its ends in our DFT code, with the learned potential PET-MAD choosing the steps, 2 runs (53 atoms): 201 to 426 s each on 16 vCPUs (AMD EPYC).", "rev-vdW-DF2 relaxation of a slab in our DFT code (48 atoms): 69 s on 16 vCPUs (Intel Xeon).", "rev-vdW-DF2 single point on a slab in our DFT code, with a search for lower electronic states, 3 runs (48 to 53 atoms): 25 to 351 s each on 16 vCPUs (Intel Xeon).", "r²SCAN+rVV10 single point on a slab in our DFT code, with a search for lower electronic states, 2 runs (48 to 53 atoms): 90 to 104 s each on 16 vCPUs (AMD EPYC).", "optB88-vdW single point on a slab in our DFT code, with a search for lower electronic states, 2 runs (48 to 53 atoms): 41 to 50 s each on 16 vCPUs (AMD EPYC).", "RPBE single point on a slab in our DFT code, with a search for lower electronic states, 2 runs (48 to 53 atoms): 24 to 52 s each on 16 vCPUs (AMD EPYC).", "searches for saddles and their ends with a learned potential, and not DFT (53 atoms): 26 s on one shared H100.", "rev-vdW-DF2 force constants of an adsorbate by finite differences in our DFT code (53 atoms): 312 s on 16 vCPUs (AMD EPYC)."]}